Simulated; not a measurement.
{"formula": "MgTiCu2", "space_group": "P4/mmm", "property": "Bader charges", "method": {"name": "r²SCAN, with Bader's analysis of the density", "program": "our DFT code", "known_error": "In our tests on over 100 crystals, our DFT code's and VASP's mean charges of an element differed by 0.01 e in the median, and by about 0.3 e at most, in perchlorates, where our DFT code's match a calculation with all the electrons."}, "notes": ["A Bader charge is not an oxidation state: in a salt it's usually smaller, and in an alloy it also counts how the atoms share the space.", "Our own script averages the atoms' charges, and gives any maximum of the density on a bond between two like atoms of a non-metal or metalloid to those atoms.", "Electrons between the atoms, as in an electride, count as an atom's unless the density has a maximum there.", "The remaining notes are on the crystal's structure and ground state.", "r²SCAN can give a metal moments that are too large, or that the real one lacks, and can choose the wrong order."], "caution": "The crystal's structure or ground state is in some doubt; see the notes after the results.", "values": {"mean_charges_e": {"Mg": 1.55, "Ti": 1.29, "Cu": -1.42}, "mean_basin_volumes_Å3": {"Mg": 6.0, "Ti": 10.8, "Cu": 21.3}}, "structure": {"cell": {"a": 3.07, "c": 6.305}, "sites": [["Mg", "1a", 0, 0, 0], ["Ti", "1b", 0, 0, 0.5], ["Cu", "2h", 0.5, 0.5, 0.2712]], "relaxed_in": "r²SCAN", "starting_structure": "a calculated one from the Alexandria database"}, "ground_state": {"method": "r²SCAN", "program": "our DFT code", "energy_above_hull_meV_per_atom": 48, "magnetic_order": "antiferromagnetic", "kind_of_order_is_decided_in_this_method": false}, "notes_on_the_results": {"notes": ["The remaining notes are on the crystal's structure and ground state.", "The magnetic order is undecided, since the lowest states are too close to rank with confidence."]}, "run_times": {"this_property": ["Our DFT code, r²SCAN single point with Bader charges (16 atoms, 900 k-points, spin-polarised): 2.3 min on 16 vCPUs (Intel Xeon)."]}}